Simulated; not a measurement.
{"material": "amorphous Sc₀.₈Si₀.₂O₁.₆ on 4H-SiC", "family": "amorphous insulators on GaN and silicon carbide", "design": {"channel": "4H-SiC", "host": "Sc", "guest": "Si", "share": 0.2, "nitrogen": 0}, "what": "one periodic stack of amorphous Sc₀.₈Si₀.₂O₁.₆ and 4H-SiC(0001), with two interfaces", "formula": "Sc32C120H24O76Si128", "method": "Quenched from the melt with the learned potential PET-MAD, and partly relaxed in r²SCAN with the channel's inner planes held. The barriers use this stack's line-up, HSE06 edges for the channel, and dielectric-dependent PBE0 edges for the vibrating glass. The channel is two mirrored halves, whose backs are capped with hydrogen and face each other across a gap.", "check_against_measurements": {"summary": "Barriers for holes were compared with 18 photoemission values from three groups, mostly of simple oxides on GaN. A change of insulator within one group's values was 0.63 eV off, against 1.03 eV for predicting no change, but among the metal oxides alone it was hardly better than predicting no change. Barriers for electrons failed the same check (1.6 eV off, no better than no change), and oxynitrides, the interface's own dipole and the other properties are unchecked.", "properties": {"barrier for holes": {"bar": "missed, with an error in a change of 0.63 eV, where 0.5 was allowed and predicting no change gives 1.03", "least_change_taken_as_resolved": "0.65 eV"}}, "failed": {"barrier for electrons": "an error in a change of 1.63 eV, against a bar of 0.50 and 1.60 for predicting no change"}}, "known_limit": "Against 12 measured cases on GaN and SiC, ten of this method's conduction edges were within about 0.8 eV, as often high as low. MgO's was about 3 eV too low, and that of an oxide of Al and Ti 1.5 eV too high. So a change in the barrier for electrons between insulators was no better than predicting none.", "caveats": ["By our own rule, a cell is partly crystallised if its cations' strongest Bragg peak is over half a perfect crystal's. Glassy ones have 0.15 to 0.4 of it, and some lie between.", "The hybrid's gaps of these glasses can miss those of real films by about 2 eV either way. Silica's is 9.9 eV against a measured 8.9 (Afanas'ev and Stesmans, 2000), and MgO's barriers on GaN are 2.3 eV for holes and 0.1 for electrons, against a measured 1.2 and 2.8 (Supardan and colleagues, 2019)."], "quench_ps": 13.8, "partly_crystallised": false, "strongest_bragg_peak_of_the_cations": 0.464, "barriers_ev": {"electrons": 1.009, "holes": 2.341}, "r2scan_gap_at_one_k_point_ev": 2.462, "largest_force_left_ev_angstrom": 0.084, "structure_from_learned_potential": {"lattice_angstrom": [[9.228, 5.328, 0.0], [-9.228, 5.328, 0.0], [0.0, 0.0, 45.599]], "sites_fractional": [["Si", 0.9996, 0.5011, 0.6019], ["Si", 0.1663, 0.8359, 0.6006], ["Si", 0.9999, 0.0009, 0.5996], ["Si", 0.1661, 0.3346, 0.6014], ["Si", 0.3338, 0.6663, 0.6015], ["Si", 0.3334, 0.1678, 0.6003], ["Si", 0.4984, 0.4985, 0.6009], ["Si", 0.665, 0.8323, 0.6018], ["Si", 0.5019, 0.9972, 0.6001], ["Si", 0.663, 0.3314, 0.6006], ["Si", 0.8367, 0.6717, 0.6016], ["Si", 0.8326, 0.1678, 0.6014], ["C", 0.1664, 0.668, 0.5881], ["C", 0.3346, 0.0004, 0.5874], ["C", 0.1662, 0.168, 0.5872], ["C", 0.3323, 0.4994, 0.5871], ["C", 0.4999, 0.8312, 0.5868], ["C", 0.4991, 0.3334, 0.5866], ["C", 0.6675, 0.6669, 0.5882], ["C", 0.8322, 0.0006, 0.5878], ["C", 0.6671, 0.1667, 0.5868], ["C", 0.8323, 0.5013, 0.5884], ["C", 0.0005, 0.8352, 0.5861], ["C", 0.9993, 0.3341, 0.5877], ["Si", 0.1666, 0.6668, 0.5462], ["Si", 0.3335, 0.9999, 0.5458], ["Si", 0.1666, 0.1672, 0.5457], ["Si", 0.3329, 0.4998, 0.5459], ["Si", 0.4999, 0.8326, 0.5457], ["Si", 0.4998, 0.3334, 0.5455], ["Si", 0.6669, 0.6668, 0.5462], ["Si", 0.8328, 0.0001, 0.546], ["Si", 0.667, 0.1667, 0.5456], ["Si", 0.8332, 0.5004, 0.5463], ["Si", 0.9999, 0.8334, 0.5453], ["Si", 0.9999, 0.3335, 0.5461], ["C", 0.1667, 0.5, 0.5321], ["C", 0.3333, 0.8333, 0.5321], ["C", 0.1667, 1.0, 0.5321], ["C", 0.3333, 0.3333, 0.5321], ["C", 0.5, 0.6667, 0.5321], ["C", 0.5, 0.1667, 0.5321], ["C", 0.6667, 0.5, 0.5321], ["C", 0.8333, 0.8333, 0.5321], ["C", 0.6667, 1.0, 0.5321], ["C", 0.8333, 0.3333, 0.5321], ["C", 0.0, 0.6667, 0.5321], ["C", 0.0, 0.1667, 0.5321], ["Si", 0.1667, 0.5, 0.4906], ["Si", 0.3333, 0.8333, 0.4906], ["Si", 0.1667, 1.0, 0.4906], ["Si", 0.3333, 0.3333, 0.4906], ["Si", 0.5, 0.6667, 0.4906], ["Si", 0.5, 0.1667, 0.4906], ["Si", 0.6667, 0.5, 0.4906], ["Si", 0.8333, 0.8333, 0.4906], ["Si", 0.6667, 1.0, 0.4906], ["Si", 0.8333, 0.3333, 0.4906], ["Si", 0.0, 0.6667, 0.4906], ["Si", 0.0, 0.1667, 0.4906], ["C", 0.1667, 0.6667, 0.4767], ["C", 0.3333, 0.0, 0.4767], ["C", 0.1667, 0.1667, 0.4767], ["C", 0.3333, 0.5, 0.4767], ["C", 0.5, 0.8333, 0.4767], ["C", 0.5, 0.3333, 0.4767], ["C", 0.6667, 0.6667, 0.4767], ["C", 0.8333, 0.0, 0.4767], ["C", 0.6667, 0.1667, 0.4767], ["C", 0.8333, 0.5, 0.4767], ["C", 0.0, 0.8333, 0.4767], ["C", 0.0, 0.3333, 0.4767], ["Si", 0.1667, 0.6667, 0.4353], ["Si", 0.3333, 0.0, 0.4353], ["Si", 0.1667, 0.1667, 0.4353], ["Si", 0.3333, 0.5, 0.4353], ["Si", 0.5, 0.8333, 0.4353], ["Si", 0.5, 0.3333, 0.4353], ["Si", 0.6667, 0.6667, 0.4353], ["Si", 0.8333, 0.0, 0.4353], ["Si", 0.6667, 0.1667, 0.4353], ["Si", 0.8333, 0.5, 0.4353], ["Si", 0.0, 0.8333, 0.4353], ["Si", 0.0, 0.3333, 0.4353], ["C", 1.0, 0.5, 0.4216], ["C", 0.1667, 0.8333, 0.4216], ["C", 0.0, 0.0, 0.4216], ["C", 0.1667, 0.3333, 0.4216], ["C", 0.3333, 0.6667, 0.4216], ["C", 0.3333, 0.1667, 0.4216], ["C", 0.5, 0.5, 0.4216], ["C", 0.6667, 0.8333, 0.4216], ["C", 0.5, 1.0, 0.4216], ["C", 0.6667, 0.3333, 0.4216], ["C", 0.8333, 0.6667, 0.4216], ["C", 0.8333, 0.1667, 0.4216], ["Si", 1.0, 0.5, 0.3801], ["Si", 0.1667, 0.8333, 0.3801], ["Si", 0.0, 0.0, 0.3801], ["Si", 0.1667, 0.3333, 0.3801], ["Si", 0.3333, 0.6667, 0.3801], ["Si", 0.3333, 0.1667, 0.3801], ["Si", 0.5, 0.5, 0.3801], ["Si", 0.6667, 0.8333, 0.3801], ["Si", 0.5, 1.0, 0.3801], ["Si", 0.6667, 0.3333, 0.3801], ["Si", 0.8333, 0.6667, 0.3801], ["Si", 0.8333, 0.1667, 0.3801], ["C", 0.1667, 0.6667, 0.3663], ["C", 0.3333, 0.0, 0.3663], ["C", 0.1667, 0.1667, 0.3663], ["C", 0.3333, 0.5, 0.3663], ["C", 0.5, 0.8333, 0.3663], ["C", 0.5, 0.3333, 0.3663], ["C", 0.6667, 0.6667, 0.3663], ["C", 0.8333, 0.0, 0.3663], ["C", 0.6667, 0.1667, 0.3663], ["C", 0.8333, 0.5, 0.3663], ["C", 0.0, 0.8333, 0.3663], ["C", 0.0, 0.3333, 0.3663], ["H", 0.1667, 0.6667, 0.3428], ["H", 0.3333, 0.0, 0.3428], ["H", 0.1667, 0.1667, 0.3428], ["H", 0.3333, 0.5, 0.3428], ["H", 0.5, 0.8333, 0.3428], ["H", 0.5, 0.3333, 0.3428], ["H", 0.6667, 0.6667, 0.3428], ["H", 0.8333, 0.0, 0.3428], ["H", 0.6667, 0.1667, 0.3428], ["H", 0.8333, 0.5, 0.3428], ["H", 0.0, 0.8333, 0.3428], ["H", 0.0, 0.3333, 0.3428], ["Si", 0.9989, 0.4994, 0.9999], ["Si", 0.1614, 0.8309, 0.9995], ["Si", 0.9955, 0.9957, 0.9992], ["Si", 0.165, 0.332, 0.0009], ["Si", 0.3321, 0.6695, 0.9996], ["Si", 0.3318, 0.1689, 0.9994], ["Si", 0.4961, 0.4986, 0.0003], ["Si", 0.6634, 0.8323, 0.9983], ["Si", 0.5005, 0.0003, 0.9989], ["Si", 0.6648, 0.3325, 0.9993], ["Si", 0.828, 0.6631, 0.9997], ["Si", 0.8307, 0.1644, 0.9999], ["C", 0.1652, 0.6669, 0.0138], ["C", 0.3316, 0.0003, 0.0119], ["C", 0.1632, 0.1639, 0.0134], ["C", 0.3303, 0.5006, 0.0137], ["C", 0.4993, 0.8339, 0.0134], ["C", 0.4982, 0.3331, 0.0138], ["C", 0.6623, 0.6658, 0.013], ["C", 0.8304, 0.9976, 0.0131], ["C", 0.6655, 0.1659, 0.0136], ["C", 0.8316, 0.4986, 0.0135], ["C", 0.9963, 0.8315, 0.0138], ["C", 0.9981, 0.3313, 0.0135], ["Si", 0.1664, 0.6669, 0.0551], ["Si", 0.3332, 0.0003, 0.0545], ["Si", 0.1659, 0.1659, 0.0551], ["Si", 0.3328, 0.5004, 0.0552], ["Si", 0.5003, 0.8336, 0.0549], ["Si", 0.4998, 0.3333, 0.0551], ["Si", 0.6658, 0.6667, 0.0548], ["Si", 0.8326, 0.9993, 0.0548], ["Si", 0.6664, 0.1664, 0.055], ["Si", 0.8331, 0.4998, 0.0549], ["Si", 0.9994, 0.833, 0.055], ["Si", 0.9996, 0.3329, 0.0552], ["C", 0.1667, 0.5, 0.0689], ["C", 0.3333, 0.8333, 0.0689], ["C", 0.1667, 1.0, 0.0689], ["C", 0.3333, 0.3333, 0.0689], ["C", 0.5, 0.6667, 0.0689], ["C", 0.5, 0.1667, 0.0689], ["C", 0.6667, 0.5, 0.0689], ["C", 0.8333, 0.8333, 0.0689], ["C", 0.6667, 1.0, 0.0689], ["C", 0.8333, 0.3333, 0.0689], ["C", 0.0, 0.6667, 0.0689], ["C", 0.0, 0.1667, 0.0689], ["Si", 0.1667, 0.5, 0.1104], ["Si", 0.3333, 0.8333, 0.1104], ["Si", 0.1667, 1.0, 0.1104], ["Si", 0.3333, 0.3333, 0.1104], ["Si", 0.5, 0.6667, 0.1104], ["Si", 0.5, 0.1667, 0.1104], ["Si", 0.6667, 0.5, 0.1104], ["Si", 0.8333, 0.8333, 0.1104], ["Si", 0.6667, 1.0, 0.1104], ["Si", 0.8333, 0.3333, 0.1104], ["Si", 0.0, 0.6667, 0.1104], ["Si", 0.0, 0.1667, 0.1104], ["C", 0.1667, 0.6667, 0.1243], ["C", 0.3333, 0.0, 0.1243], ["C", 0.1667, 0.1667, 0.1243], ["C", 0.3333, 0.5, 0.1243], ["C", 0.5, 0.8333, 0.1243], ["C", 0.5, 0.3333, 0.1243], ["C", 0.6667, 0.6667, 0.1243], ["C", 0.8333, 0.0, 0.1243], ["C", 0.6667, 0.1667, 0.1243], ["C", 0.8333, 0.5, 0.1243], ["C", 0.0, 0.8333, 0.1243], ["C", 0.0, 0.3333, 0.1243], ["Si", 0.1667, 0.6667, 0.1657], ["Si", 0.3333, 0.0, 0.1657], ["Si", 0.1667, 0.1667, 0.1657], ["Si", 0.3333, 0.5, 0.1657], ["Si", 0.5, 0.8333, 0.1657], ["Si", 0.5, 0.3333, 0.1657], ["Si", 0.6667, 0.6667, 0.1657], ["Si", 0.8333, 0.0, 0.1657], ["Si", 0.6667, 0.1667, 0.1657], ["Si", 0.8333, 0.5, 0.1657], ["Si", 0.0, 0.8333, 0.1657], ["Si", 0.0, 0.3333, 0.1657], ["C", 1.0, 0.5, 0.1793], ["C", 0.1667, 0.8333, 0.1793], ["C", 0.0, 0.0, 0.1793], ["C", 0.1667, 0.3333, 0.1793], ["C", 0.3333, 0.6667, 0.1793], ["C", 0.3333, 0.1667, 0.1793], ["C", 0.5, 0.5, 0.1793], ["C", 0.6667, 0.8333, 0.1793], ["C", 0.5, 1.0, 0.1793], ["C", 0.6667, 0.3333, 0.1793], ["C", 0.8333, 0.6667, 0.1793], ["C", 0.8333, 0.1667, 0.1793], ["Si", 1.0, 0.5, 0.2209], ["Si", 0.1667, 0.8333, 0.2209], ["Si", 0.0, 0.0, 0.2209], ["Si", 0.1667, 0.3333, 0.2209], ["Si", 0.3333, 0.6667, 0.2209], ["Si", 0.3333, 0.1667, 0.2209], ["Si", 0.5, 0.5, 0.2209], ["Si", 0.6667, 0.8333, 0.2209], ["Si", 0.5, 1.0, 0.2209], ["Si", 0.6667, 0.3333, 0.2209], ["Si", 0.8333, 0.6667, 0.2209], ["Si", 0.8333, 0.1667, 0.2209], ["C", 0.1667, 0.6667, 0.2347], ["C", 0.3333, 0.0, 0.2347], ["C", 0.1667, 0.1667, 0.2347], ["C", 0.3333, 0.5, 0.2347], ["C", 0.5, 0.8333, 0.2347], ["C", 0.5, 0.3333, 0.2347], ["C", 0.6667, 0.6667, 0.2347], ["C", 0.8333, 0.0, 0.2347], ["C", 0.6667, 0.1667, 0.2347], ["C", 0.8333, 0.5, 0.2347], ["C", 0.0, 0.8333, 0.2347], ["C", 0.0, 0.3333, 0.2347], ["H", 0.1667, 0.6667, 0.2582], ["H", 0.3333, 0.0, 0.2582], ["H", 0.1667, 0.1667, 0.2582], ["H", 0.3333, 0.5, 0.2582], ["H", 0.5, 0.8333, 0.2582], ["H", 0.5, 0.3333, 0.2582], ["H", 0.6667, 0.6667, 0.2582], ["H", 0.8333, 0.0, 0.2582], ["H", 0.6667, 0.1667, 0.2582], ["H", 0.8333, 0.5, 0.2582], ["H", 0.0, 0.8333, 0.2582], ["H", 0.0, 0.3333, 0.2582], ["O", 0.8313, 0.1666, 0.6381], ["O", 0.3385, 0.1734, 0.6361], ["O", 0.6764, 0.759, 0.8524], ["Sc", 0.7353, 0.7736, 0.8101], ["O", 0.7708, 0.936, 0.7781], ["O", 0.8195, 0.6623, 0.9643], ["O", 0.8657, 0.7039, 0.6377], ["O", 0.1852, 0.9941, 0.8756], ["Sc", 0.9947, 0.3325, 0.9362], ["O", 0.7365, 0.2321, 0.7409], ["Sc", 0.8035, 0.1536, 0.8799], ["O", 0.6673, 0.0036, 0.9132], ["Sc", 0.8372, 0.0006, 0.9352], ["O", 0.8367, 0.1646, 0.9634], ["Sc", 0.181, 0.5288, 0.6666], ["O", 0.0109, 0.4959, 0.9644], ["Sc", 0.6311, 0.1794, 0.935], ["O", 0.9579, 0.1658, 0.9087], ["O", 0.1603, 0.4964, 0.9177], ["Sc", 0.662, 0.9861, 0.6674], ["O", 0.492, 0.4925, 0.6365], ["O", 0.6724, 0.4984, 0.887], ["O", 0.4922, 0.1651, 0.9034], ["O", 0.837, 0.7068, 0.7328], ["O", 0.1498, 0.8473, 0.6367], ["O", 0.3367, 0.6855, 0.9637], ["Sc", 0.334, 0.3037, 0.8198], ["O", 0.1489, 0.3104, 0.8158], ["O", 0.3763, 0.4162, 0.8585], ["O", 0.3525, 0.1094, 0.7478], ["O", 0.3284, 0.8348, 0.9128], ["O", 0.373, 0.9838, 0.6983], ["Sc", 0.0056, 0.3657, 0.8278], ["Sc", 0.3582, 0.9769, 0.8818], ["Sc", 0.5267, 0.6536, 0.6674], ["O", 0.6306, 0.0811, 0.7913], ["O", 0.5044, 0.8715, 0.7519], ["O", 0.8221, 0.3179, 0.9105], ["Sc", 0.374, 0.8108, 0.7163], ["O", 0.1619, 0.3298, 0.6377], ["Si", 0.0088, 0.8494, 0.651], ["O", 0.8369, 0.0056, 0.69], ["O", 0.6587, 0.8312, 0.6377], ["O", 0.4707, 0.4812, 0.9643], ["Sc", 0.9968, 0.1743, 0.6681], ["Sc", 0.5447, 0.1928, 0.7231], ["O", 0.4563, 0.2207, 0.8433], ["Sc", 0.9876, 0.4811, 0.7211], ["Si", 0.6062, 0.9189, 0.7803], ["Sc", 0.9935, 0.6741, 0.7858], ["O", 0.3359, 0.4999, 0.6835], ["O", 0.6524, 0.1678, 0.6844], ["Sc", 0.8173, 0.351, 0.6643], ["Sc", 0.9695, 0.7981, 0.9397], ["O", 0.4743, 0.6893, 0.8943], ["O", 0.8066, 0.3319, 0.8518], ["Sc", 0.8627, 0.4959, 0.8866], ["Si", 0.6439, 0.4554, 0.7789], ["Sc", 0.9924, 0.8721, 0.865], ["Si", 0.2018, 0.0242, 0.7675], ["O", 0.5101, 0.0027, 0.9629], ["Si", 0.7311, 0.5585, 0.7156], ["Si", 0.7578, 0.2374, 0.7753], ["Sc", 0.6601, 0.6792, 0.8915], ["Sc", 0.9852, 0.1044, 0.8063], ["O", 0.0864, 0.5922, 0.8129], ["O", 0.9379, 0.9011, 0.8229], ["O", 0.6353, 0.4354, 0.7423], ["O", 0.9919, 0.6579, 0.914], ["O", 0.3411, 0.3569, 0.9151], ["O", 0.1618, 0.1789, 0.6872], ["O", 0.5789, 0.0239, 0.8572], ["O", 0.6377, 0.5916, 0.6928], ["O", 0.6531, 0.3163, 0.6364], ["Sc", 0.2319, 0.0614, 0.707], ["O", 0.3288, 0.1941, 0.9633], ["O", 0.177, 0.6364, 0.7044], ["O", 0.6917, 0.3356, 0.7912], ["O", 0.1789, 0.3296, 0.9637], ["O", 0.9892, 0.3489, 0.6863], ["O", 0.1277, 0.5145, 0.8616], ["O", 0.9539, 0.5262, 0.7588], ["O", 0.8585, 0.8418, 0.9052], ["O", 0.6614, 0.8391, 0.9619], ["O", 0.5179, 0.8152, 0.6895], ["O", 0.0052, 0.6869, 0.8561], ["Si", 0.1381, 0.6588, 0.8458], ["O", 0.1445, 0.8193, 0.9637], ["Sc", 0.618, 0.1957, 0.8321], ["Sc", 0.1632, 0.6681, 0.9365], ["O", 0.0837, 0.0134, 0.7414], ["O", 0.6575, 0.3232, 0.9641], ["O", 0.1603, 0.8607, 0.7745], ["O", 0.4913, 0.4195, 0.7917], ["O", 0.0014, 0.9907, 0.6363], ["Sc", 0.2875, 0.4924, 0.8876], ["Sc", 0.4674, 0.3209, 0.8832], ["Sc", 0.4926, 0.8358, 0.9349], ["O", 0.9845, 0.983, 0.9629], ["O", 0.997, 0.495, 0.6377], ["O", 0.768, 0.6142, 0.7913], ["O", 0.5449, 0.8057, 0.808], ["O", 0.5103, 0.9951, 0.6358], ["O", 0.3018, 0.7936, 0.8501], ["Sc", 0.9008, 0.9002, 0.7179], ["O", 0.3332, 0.6598, 0.637], ["O", 0.1929, 0.1153, 0.7947], ["Si", 0.3309, 0.3385, 0.9502], ["O", 0.9031, 0.1446, 0.8427], ["Sc", 0.5105, 0.8154, 0.8518], ["Sc", 0.3399, 0.3322, 0.6663], ["Sc", 0.4749, 0.13, 0.6605], ["O", 0.9077, 0.262, 0.7882], ["O", 0.0296, 0.8777, 0.6858], ["O", 0.4376, 0.2473, 0.6926], ["O", 0.8183, 0.4846, 0.6988]]}, "structure_after_r2scan": {"lattice_angstrom": [[9.228, 5.328, 0.0], [-9.228, 5.328, 0.0], [0.0, 0.0, 45.599]], "sites_fractional": [["Si", 0.0024, 0.5012, 0.6021], ["Si", 0.1681, 0.8354, 0.6003], ["Si", 0.0015, 0.0006, 0.5994], ["Si", 0.1688, 0.335, 0.6015], ["Si", 0.3354, 0.6669, 0.6016], ["Si", 0.3354, 0.1675, 0.6003], ["Si", 0.5026, 0.5001, 0.6015], ["Si", 0.6664, 0.8319, 0.6019], ["Si", 0.5035, 0.9971, 0.6002], ["Si", 0.6658, 0.3318, 0.6008], ["Si", 0.8381, 0.6713, 0.6014], ["Si", 0.8347, 0.1677, 0.6015], ["C", 0.168, 0.6679, 0.588], ["C", 0.3362, 0.0002, 0.5875], ["C", 0.1679, 0.1679, 0.5874], ["C", 0.3352, 0.4999, 0.5876], ["C", 0.5015, 0.8314, 0.587], ["C", 0.5014, 0.334, 0.587], ["C", 0.6695, 0.6673, 0.5881], ["C", 0.8337, 0.0003, 0.588], ["C", 0.6689, 0.1668, 0.5871], ["C", 0.8346, 0.5014, 0.5887], ["C", 0.002, 0.835, 0.5861], ["C", 0.0015, 0.3342, 0.5879], ["Si", 0.1668, 0.6667, 0.5462], ["Si", 0.3339, 0.9998, 0.5458], ["Si", 0.1669, 0.1672, 0.5457], ["Si", 0.3335, 0.4998, 0.5461], ["Si", 0.5001, 0.8326, 0.5458], ["Si", 0.5003, 0.3336, 0.5457], ["Si", 0.667, 0.6667, 0.5462], ["Si", 0.8329, 1.0, 0.546], ["Si", 0.6673, 0.1667, 0.5458], ["Si", 0.8335, 0.5003, 0.5463], ["Si", 0.0001, 0.8333, 0.5452], ["Si", 0.0002, 0.3335, 0.5462], ["C", 0.1667, 0.5, 0.5321], ["C", 0.3333, 0.8333, 0.5321], ["C", 0.1667, 1.0, 0.5321], ["C", 0.3333, 0.3333, 0.5321], ["C", 0.5, 0.6667, 0.5321], ["C", 0.5, 0.1667, 0.5321], ["C", 0.6667, 0.5, 0.5321], ["C", 0.8333, 0.8333, 0.5321], ["C", 0.6667, 1.0, 0.5321], ["C", 0.8333, 0.3333, 0.5321], ["C", 0.0, 0.6667, 0.5321], ["C", 0.0, 0.1667, 0.5321], ["Si", 0.1667, 0.5, 0.4906], ["Si", 0.3333, 0.8333, 0.4906], ["Si", 0.1667, 1.0, 0.4906], ["Si", 0.3333, 0.3333, 0.4906], ["Si", 0.5, 0.6667, 0.4906], ["Si", 0.5, 0.1667, 0.4906], ["Si", 0.6667, 0.5, 0.4906], ["Si", 0.8333, 0.8333, 0.4906], ["Si", 0.6667, 1.0, 0.4906], ["Si", 0.8333, 0.3333, 0.4906], ["Si", 0.0, 0.6667, 0.4906], ["Si", 0.0, 0.1667, 0.4906], ["C", 0.1667, 0.6667, 0.4767], ["C", 0.3333, 0.0, 0.4767], ["C", 0.1667, 0.1667, 0.4767], ["C", 0.3333, 0.5, 0.4767], ["C", 0.5, 0.8333, 0.4767], ["C", 0.5, 0.3333, 0.4767], ["C", 0.6667, 0.6667, 0.4767], ["C", 0.8333, 0.0, 0.4767], ["C", 0.6667, 0.1667, 0.4767], ["C", 0.8333, 0.5, 0.4767], ["C", 0.0, 0.8333, 0.4767], ["C", 0.0, 0.3333, 0.4767], ["Si", 0.1667, 0.6667, 0.4353], ["Si", 0.3333, 0.0, 0.4353], ["Si", 0.1667, 0.1667, 0.4353], ["Si", 0.3333, 0.5, 0.4353], ["Si", 0.5, 0.8333, 0.4353], ["Si", 0.5, 0.3333, 0.4353], ["Si", 0.6667, 0.6667, 0.4353], ["Si", 0.8333, 0.0, 0.4353], ["Si", 0.6667, 0.1667, 0.4353], ["Si", 0.8333, 0.5, 0.4353], ["Si", 0.0, 0.8333, 0.4353], ["Si", 0.0, 0.3333, 0.4353], ["C", 1.0, 0.5, 0.4216], ["C", 0.1667, 0.8333, 0.4216], ["C", 0.0, 0.0, 0.4216], ["C", 0.1667, 0.3333, 0.4216], ["C", 0.3333, 0.6667, 0.4216], ["C", 0.3333, 0.1667, 0.4216], ["C", 0.5, 0.5, 0.4216], ["C", 0.6667, 0.8333, 0.4216], ["C", 0.5, 1.0, 0.4216], ["C", 0.6667, 0.3333, 0.4216], ["C", 0.8333, 0.6667, 0.4216], ["C", 0.8333, 0.1667, 0.4216], ["Si", 1.0, 0.5, 0.3801], ["Si", 0.1667, 0.8333, 0.3801], ["Si", 0.0, 0.0, 0.3801], ["Si", 0.1667, 0.3333, 0.3801], ["Si", 0.3333, 0.6667, 0.3801], ["Si", 0.3333, 0.1667, 0.3801], ["Si", 0.5, 0.5, 0.3801], ["Si", 0.6667, 0.8333, 0.3801], ["Si", 0.5, 1.0, 0.3801], ["Si", 0.6667, 0.3333, 0.3801], ["Si", 0.8333, 0.6667, 0.3801], ["Si", 0.8333, 0.1667, 0.3801], ["C", 0.1667, 0.6667, 0.3663], ["C", 0.3333, 0.0, 0.3663], ["C", 0.1667, 0.1667, 0.3663], ["C", 0.3333, 0.5, 0.3663], ["C", 0.5, 0.8333, 0.3663], ["C", 0.5, 0.3333, 0.3663], ["C", 0.6667, 0.6667, 0.3663], ["C", 0.8333, 0.0, 0.3663], ["C", 0.6667, 0.1667, 0.3663], ["C", 0.8333, 0.5, 0.3663], ["C", 0.0, 0.8333, 0.3663], ["C", 0.0, 0.3333, 0.3663], ["H", 0.1667, 0.6667, 0.3428], ["H", 0.3333, 0.0, 0.3428], ["H", 0.1667, 0.1667, 0.3428], ["H", 0.3333, 0.5, 0.3428], ["H", 0.5, 0.8333, 0.3428], ["H", 0.5, 0.3333, 0.3428], ["H", 0.6667, 0.6667, 0.3428], ["H", 0.8333, 0.0, 0.3428], ["H", 0.6667, 0.1667, 0.3428], ["H", 0.8333, 0.5, 0.3428], ["H", 0.0, 0.8333, 0.3428], ["H", 0.0, 0.3333, 0.3428], ["Si", 0.9995, 0.4995, 0.0002], ["Si", 0.1615, 0.8306, 0.9998], ["Si", 0.996, 0.9959, 0.9995], ["Si", 0.1655, 0.332, 0.0012], ["Si", 0.3322, 0.6692, 0.9998], ["Si", 0.332, 0.1689, 0.9997], ["Si", 0.4964, 0.4984, 0.0006], ["Si", 0.6636, 0.832, 0.9986], ["Si", 0.5004, 0.0001, 0.9992], ["Si", 0.6648, 0.3324, 0.9996], ["Si", 0.828, 0.6629, 0.0001], ["Si", 0.8309, 0.1646, 0.0001], ["C", 0.1654, 0.6668, 0.0139], ["C", 0.3316, 0.0003, 0.0119], ["C", 0.1634, 0.1639, 0.0136], ["C", 0.3307, 0.5007, 0.0138], ["C", 0.4994, 0.8337, 0.0135], ["C", 0.4986, 0.3331, 0.014], ["C", 0.6624, 0.6655, 0.0131], ["C", 0.8308, 0.9978, 0.0132], ["C", 0.6656, 0.1659, 0.0137], ["C", 0.832, 0.4985, 0.0135], ["C", 0.9965, 0.8313, 0.0139], ["C", 0.9985, 0.3313, 0.0135], ["Si", 0.1664, 0.6668, 0.0551], ["Si", 0.3331, 0.0002, 0.0545], ["Si", 0.1658, 0.1657, 0.0551], ["Si", 0.3328, 0.5004, 0.0552], ["Si", 0.5002, 0.8335, 0.0549], ["Si", 0.4999, 0.3332, 0.0551], ["Si", 0.6656, 0.6665, 0.0549], ["Si", 0.8325, 0.9992, 0.0548], ["Si", 0.6665, 0.1663, 0.055], ["Si", 0.8331, 0.4997, 0.0549], ["Si", 0.9993, 0.8329, 0.0551], ["Si", 0.9997, 0.3328, 0.0552], ["C", 0.1667, 0.5, 0.0689], ["C", 0.3333, 0.8333, 0.0689], ["C", 0.1667, 1.0, 0.0689], ["C", 0.3333, 0.3333, 0.0689], ["C", 0.5, 0.6667, 0.0689], ["C", 0.5, 0.1667, 0.0689], ["C", 0.6667, 0.5, 0.0689], ["C", 0.8333, 0.8333, 0.0689], ["C", 0.6667, 1.0, 0.0689], ["C", 0.8333, 0.3333, 0.0689], ["C", 0.0, 0.6667, 0.0689], ["C", 0.0, 0.1667, 0.0689], ["Si", 0.1667, 0.5, 0.1104], ["Si", 0.3333, 0.8333, 0.1104], ["Si", 0.1667, 1.0, 0.1104], ["Si", 0.3333, 0.3333, 0.1104], ["Si", 0.5, 0.6667, 0.1104], ["Si", 0.5, 0.1667, 0.1104], ["Si", 0.6667, 0.5, 0.1104], ["Si", 0.8333, 0.8333, 0.1104], ["Si", 0.6667, 1.0, 0.1104], ["Si", 0.8333, 0.3333, 0.1104], ["Si", 0.0, 0.6667, 0.1104], ["Si", 0.0, 0.1667, 0.1104], ["C", 0.1667, 0.6667, 0.1243], ["C", 0.3333, 0.0, 0.1243], ["C", 0.1667, 0.1667, 0.1243], ["C", 0.3333, 0.5, 0.1243], ["C", 0.5, 0.8333, 0.1243], ["C", 0.5, 0.3333, 0.1243], ["C", 0.6667, 0.6667, 0.1243], ["C", 0.8333, 0.0, 0.1243], ["C", 0.6667, 0.1667, 0.1243], ["C", 0.8333, 0.5, 0.1243], ["C", 0.0, 0.8333, 0.1243], ["C", 0.0, 0.3333, 0.1243], ["Si", 0.1667, 0.6667, 0.1657], ["Si", 0.3333, 0.0, 0.1657], ["Si", 0.1667, 0.1667, 0.1657], ["Si", 0.3333, 0.5, 0.1657], ["Si", 0.5, 0.8333, 0.1657], ["Si", 0.5, 0.3333, 0.1657], ["Si", 0.6667, 0.6667, 0.1657], ["Si", 0.8333, 0.0, 0.1657], ["Si", 0.6667, 0.1667, 0.1657], ["Si", 0.8333, 0.5, 0.1657], ["Si", 0.0, 0.8333, 0.1657], ["Si", 0.0, 0.3333, 0.1657], ["C", 1.0, 0.5, 0.1793], ["C", 0.1667, 0.8333, 0.1793], ["C", 0.0, 0.0, 0.1793], ["C", 0.1667, 0.3333, 0.1793], ["C", 0.3333, 0.6667, 0.1793], ["C", 0.3333, 0.1667, 0.1793], ["C", 0.5, 0.5, 0.1793], ["C", 0.6667, 0.8333, 0.1793], ["C", 0.5, 1.0, 0.1793], ["C", 0.6667, 0.3333, 0.1793], ["C", 0.8333, 0.6667, 0.1793], ["C", 0.8333, 0.1667, 0.1793], ["Si", 1.0, 0.5, 0.2209], ["Si", 0.1667, 0.8333, 0.2209], ["Si", 0.0, 0.0, 0.2209], ["Si", 0.1667, 0.3333, 0.2209], ["Si", 0.3333, 0.6667, 0.2209], ["Si", 0.3333, 0.1667, 0.2209], ["Si", 0.5, 0.5, 0.2209], ["Si", 0.6667, 0.8333, 0.2209], ["Si", 0.5, 1.0, 0.2209], ["Si", 0.6667, 0.3333, 0.2209], ["Si", 0.8333, 0.6667, 0.2209], ["Si", 0.8333, 0.1667, 0.2209], ["C", 0.1667, 0.6667, 0.2347], ["C", 0.3333, 0.0, 0.2347], ["C", 0.1667, 0.1667, 0.2347], ["C", 0.3333, 0.5, 0.2347], ["C", 0.5, 0.8333, 0.2347], ["C", 0.5, 0.3333, 0.2347], ["C", 0.6667, 0.6667, 0.2347], ["C", 0.8333, 0.0, 0.2347], ["C", 0.6667, 0.1667, 0.2347], ["C", 0.8333, 0.5, 0.2347], ["C", 0.0, 0.8333, 0.2347], ["C", 0.0, 0.3333, 0.2347], ["H", 0.1667, 0.6667, 0.2582], ["H", 0.3333, 0.0, 0.2582], ["H", 0.1667, 0.1667, 0.2582], ["H", 0.3333, 0.5, 0.2582], ["H", 0.5, 0.8333, 0.2582], ["H", 0.5, 0.3333, 0.2582], ["H", 0.6667, 0.6667, 0.2582], ["H", 0.8333, 0.0, 0.2582], ["H", 0.6667, 0.1667, 0.2582], ["H", 0.8333, 0.5, 0.2582], ["H", 0.0, 0.8333, 0.2582], ["H", 0.0, 0.3333, 0.2582], ["O", 0.8357, 0.1669, 0.6383], ["O", 0.3421, 0.1727, 0.6362], ["O", 0.6737, 0.7577, 0.8536], ["Sc", 0.7368, 0.7733, 0.8118], ["O", 0.7711, 0.9333, 0.7796], ["O", 0.8196, 0.6627, 0.9647], ["O", 0.8657, 0.7024, 0.6377], ["O", 0.1833, 0.994, 0.8779], ["Sc", 0.9956, 0.3326, 0.9367], ["O", 0.7308, 0.2244, 0.7414], ["Sc", 0.8038, 0.1542, 0.8806], ["O", 0.6681, 0.0027, 0.9137], ["Sc", 0.838, 0.0001, 0.9357], ["O", 0.8364, 0.1648, 0.9636], ["Sc", 0.1927, 0.5284, 0.6663], ["O", 0.0135, 0.496, 0.9647], ["Sc", 0.6333, 0.1793, 0.9357], ["O", 0.9586, 0.1654, 0.9091], ["O", 0.159, 0.4956, 0.9172], ["Sc", 0.6668, 0.9871, 0.6671], ["O", 0.5053, 0.4986, 0.6374], ["O", 0.6704, 0.4977, 0.8877], ["O", 0.4945, 0.1652, 0.9039], ["O", 0.8866, 0.7048, 0.7382], ["O", 0.1517, 0.8457, 0.6365], ["O", 0.3365, 0.685, 0.9639], ["Sc", 0.3316, 0.2973, 0.8203], ["O", 0.148, 0.3071, 0.8172], ["O", 0.3762, 0.4119, 0.8585], ["O", 0.3507, 0.1122, 0.747], ["O", 0.3304, 0.8361, 0.9131], ["O", 0.3819, 0.988, 0.699], ["Sc", 0.0064, 0.3682, 0.8275], ["Sc", 0.3582, 0.9778, 0.8821], ["Sc", 0.5502, 0.6596, 0.6695], ["O", 0.6325, 0.0793, 0.7922], ["O", 0.5075, 0.8704, 0.7526], ["O", 0.8234, 0.3178, 0.911], ["Sc", 0.3818, 0.8117, 0.7164], ["O", 0.1685, 0.3322, 0.6381], ["Si", 0.0108, 0.8473, 0.6503], ["O", 0.8416, 0.0005, 0.6897], ["O", 0.662, 0.8299, 0.6379], ["O", 0.4705, 0.4807, 0.9645], ["Sc", 0.0004, 0.1693, 0.668], ["Sc", 0.5448, 0.1892, 0.7228], ["O", 0.4518, 0.2115, 0.844], ["Sc", 0.0005, 0.4779, 0.721], ["Si", 0.6077, 0.9173, 0.7813], ["Sc", 0.9914, 0.6717, 0.7811], ["O", 0.3569, 0.5062, 0.6838], ["O", 0.6588, 0.1687, 0.6844], ["Sc", 0.8255, 0.3516, 0.6644], ["Sc", 0.9702, 0.7979, 0.9404], ["O", 0.4712, 0.6859, 0.8947], ["O", 0.8055, 0.3315, 0.8525], ["Sc", 0.8605, 0.4952, 0.8872], ["Si", 0.6468, 0.4548, 0.7803], ["Sc", 0.9917, 0.8707, 0.8665], ["Si", 0.1987, 0.0219, 0.7663], ["O", 0.511, 0.0022, 0.9632], ["Si", 0.7626, 0.5702, 0.7195], ["Si", 0.7591, 0.2353, 0.7756], ["Sc", 0.6577, 0.6775, 0.8927], ["Sc", 0.9821, 0.1036, 0.807], ["O", 0.0776, 0.5961, 0.8128], ["O", 0.9366, 0.9037, 0.8248], ["O", 0.6472, 0.4472, 0.7435], ["O", 0.9896, 0.6546, 0.9151], ["O", 0.3411, 0.356, 0.9153], ["O", 0.1691, 0.1823, 0.6871], ["O", 0.5794, 0.0226, 0.8582], ["O", 0.6995, 0.6548, 0.6997], ["O", 0.6594, 0.3183, 0.6368], ["Sc", 0.2325, 0.0593, 0.7064], ["O", 0.3288, 0.194, 0.9635], ["O", 0.1891, 0.6342, 0.7046], ["O", 0.6937, 0.3339, 0.7916], ["O", 0.1795, 0.3299, 0.9638], ["O", 0.9968, 0.3466, 0.6864], ["O", 0.1333, 0.5177, 0.8604], ["O", 0.9613, 0.5072, 0.7592], ["O", 0.857, 0.8397, 0.906], ["O", 0.6616, 0.8387, 0.9622], ["O", 0.5253, 0.8156, 0.6895], ["O", 0.0061, 0.6869, 0.8582], ["Si", 0.1365, 0.6611, 0.8455], ["O", 0.1449, 0.8183, 0.9639], ["Sc", 0.6179, 0.1931, 0.8326], ["Sc", 0.164, 0.6679, 0.9366], ["O", 0.0803, 0.0053, 0.7397], ["O", 0.6581, 0.3228, 0.9644], ["O", 0.1654, 0.8613, 0.7738], ["O", 0.4928, 0.4155, 0.7927], ["O", 0.0044, 0.9902, 0.6364], ["Sc", 0.2855, 0.4883, 0.8874], ["Sc", 0.4674, 0.3185, 0.8837], ["Sc", 0.4928, 0.8352, 0.9356], ["O", 0.9852, 0.9831, 0.9633], ["O", 0.0026, 0.4952, 0.6382], ["O", 0.7706, 0.6122, 0.793], ["O", 0.5446, 0.8045, 0.809], ["O", 0.513, 0.9954, 0.6361], ["O", 0.3005, 0.7965, 0.85], ["Sc", 0.8933, 0.8772, 0.7162], ["O", 0.3343, 0.662, 0.6371], ["O", 0.1881, 0.1124, 0.7934], ["Si", 0.3311, 0.3381, 0.9504], ["O", 0.9024, 0.1473, 0.8432], ["Sc", 0.5077, 0.8139, 0.8527], ["Sc", 0.3451, 0.3325, 0.6654], ["Sc", 0.4836, 0.1352, 0.6601], ["O", 0.9077, 0.257, 0.7885], ["O", 0.0326, 0.8737, 0.6851], ["O", 0.4472, 0.2537, 0.692], ["O", 0.8277, 0.4854, 0.6998]]}, "definitions": "The barrier for holes is the channel's valence edge less the insulator's, and that for electrons is the insulator's conduction edge less the channel's. By our own rule, the glass's valence edge passes over one filled level for every 20 anions, which in oxides usually puts it 0.2 to 0.7 eV under the highest, and with nitrogen can put it further. Its conduction edge passes over up to as many empty levels that are spread over fewer than ten atoms.", "run_times": ["r²SCAN and HSE06 on the channel's crystal (8 atoms): 8 s on 16 vCPUs (Intel Xeon).", "melt, quench and vibrations of the glass with PET-MAD, 6 runs (104 atoms): 2,207 to 3,698 s each on 4 vCPUs (AMD EPYC).", "r²SCAN relaxation of the glass in the DFT code, 6 runs (104 atoms): 106 to 353 s each on 16 vCPUs (AMD EPYC, Intel Xeon).", "levels of the glass in the DFT code, once with HSE06 and twice with dielectric-dependent PBE0, 6 runs (104 atoms): 241 to 476 s each on 16 vCPUs (AMD EPYC, Intel Xeon).", "melt and quench of the insulator on the channel with PET-MAD, 10 runs (284 atoms): 1,145 to 1,825 s each on 16 vCPUs (AMD EPYC, Intel Xeon).", "r²SCAN relaxation of the stack in the DFT code, 10 runs (380 atoms): 233 to 642 s each on 16 vCPUs (Intel Xeon)."]}